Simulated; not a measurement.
{"formula": "CaRhGe", "space_group": "P4/nmm", "property": "plasma frequency and Fermi velocity", "method": {"name": "r²SCAN", "program": "The DFT code and BoltzTraP2 26.3.1", "known_error": "In our tests on 28 metals, its plasma frequencies missed the measured ones by 13% in the median and were mostly too high, most of all in the magnets Fe and FeSn, at 1.7 and 2.6 times the measured."}, "notes": ["BoltzTraP2 interpolated the bands from 168 irreducible k-points. The sums over the Fermi surface are at 300 K, without spin–orbit coupling. The plasma frequency is Drude's, unscreened. All electrons are taken to have one mean free path λ, which isn't calculated. Correlations that make electrons heavier are left out."], "structure": {"origin_choice": 2, "cell": {"a": 4.186, "c": 6.908}, "sites": [["Ca", "2c", 0.25, 0.25, 0.3234], ["Rh", "2a", 0.75, 0.25, 0], ["Ge", "2c", 0.25, 0.25, 0.8013]], "relaxed_in": "r²SCAN", "starting_structure": "a calculated one from the Open Quantum Materials Database"}, "values": {"plasma_frequency_eV": 3.76, "rms_fermi_velocity_1e5_m_per_s": 4.79, "resistivity_times_mean_free_path_1e-16_ohm_m2": 17.2, "lowest_plasma_frequency_eV": 3.65, "highest_plasma_frequency_eV": 3.81, "resistivity_times_mean_free_path_along_best_axis_1e-16_ohm_m2": 16.3, "resistivity_times_mean_free_path_along_worst_axis_1e-16_ohm_m2": 19.5}, "ground_state": {"method": "r²SCAN", "program": "dft", "energy_above_hull_meV_per_atom": 13, "magnetic_order": "none"}, "notes_on_the_results": {"notes": ["The plasma frequency is 3.81 eV in the ab plane and 3.65 along c, with a root mean square of 3.76. On their own k-mesh, these sums have 0.48 states per eV and atom at the Fermi level.", "The resistivity times λ is 16.3 × 10⁻¹⁶ Ω m² in the ab plane and 19.5 along c, with a harmonic mean of 17.2."]}, "run_times": {"this_property": ["r²SCAN single point with band energies, 2 runs (6 atoms, 384 k-points): 11 s (bands at 72 k-points) and 13 s (bands at 168 k-points) on 4 vCPUs (AMD EPYC).", "r²SCAN single point with band energies (6 atoms, 384 k-points, bands at 320 k-points): 6 s on 16 vCPUs (AMD EPYC).", "BoltzTraP2, band interpolation and Boltzmann transport, 2 runs (6 atoms, 6 bands): 4 s (72 irreducible k-points) and 4 s (168 irreducible k-points) on 4 vCPUs (AMD EPYC).", "Together these used 3.7 vCPU-minutes."]}}